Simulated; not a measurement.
{"subject": "Diffusion of one Zr adatom on Ni(111)", "series": ["Adatoms on Ni(111), in which the adatom changes", "Zr adatoms on metals' close-packed faces, in which the substrate's metal changes"], "substrate": "The cell has Ni₆₄ and one adatom, in 10.05 × 10.05 Å at 60°, and is 22.0 Å high. It was cut from the fcc crystal (a = 3.554 Å in RPBE), with close-packed rows along x, and its lowest 32 atoms are held. In RPBE the slab's moments of over 0.3 μB are all parallel. The clean slab was relaxed in each semilocal method, also from one random shake, which found nothing lower by over 0.02 eV. No other reconstruction was tried, whatever the real face does.", "method": {"RPBE": "Plane-wave PAW in the DFT code, with a cutoff of 420 eV (the middle of a smooth one), 3 × 3 k-points centred on Γ, Gaussian smearing of 0.15 eV extrapolated to zero, and a dipole correction. Spin is collinear, with a free moment. Each site and saddle is converged to 0.03 eV/Å on DFT's own forces, and each saddle's DFT curvature along its path is negative or nearly zero, unless a doubt says otherwise. Forces had an SCF tolerance of 1e-6 eV an atom, which is looser than the default. Each energy had the default, and the program's search for lower electronic states. In a magnetic slab that search keeps the order of the slab's moments.", "r²SCAN+rVV10": "Converged in the same way at its own lattice constant (-2.5%), with a cutoff of 510 eV. Its points began at RPBE's, and it had no search of its own for other sites or paths.", "search": "The learned potential PET-OMat-S v1.0.0, corrected to this case's 10 RPBE points, proposed the structures. From 6 unlike places it found 2 sites and traced 2 paths between sites, and 4 exchanges with one surface atom, of which DFT followed the lowest if it came within about 0.6 eV of the hops. Every energy here is DFT's, but which sites a saddle joins, and the stability of each point in other directions, rest on that corrected potential. An exchange that DFT didn't follow can still end far below the adatom's lowest site.", "left_out": "The energies have no zero-point or thermal part, and no spin–orbit coupling. The cell is neutral, and the surface has no defects but those named."}, "known_errors": ["Against 87 measured barriers on flat faces, mostly of metals, r²SCAN+rVV10's median error is 26% (0.08 eV), more often too high than too low, which misses our mark of 20%. Between cases that share an adatom or a substrate and differ by over 0.1 eV, it has the right order in 169 of 186 pairs, with a mean error of 47% of the mean difference. The measurements have errors too, and those of different laboratories sometimes differ severalfold. On the 67 that all three have, the median errors are 25% in r²SCAN+rVV10, 26% in PBEsol and 19% in RPBE.", "Against 26 measured adsorption energies of metal atoms, nearly all on metals, r²SCAN+rVV10's median error is 26% (0.53 eV; always guessing the measured median gives 15%), and it binds too strongly in 21. That misses our mark of 10%.", "A harder search from other starts, begun on another potential, was made for 24 random cases of this sort. It changed none of 31 barriers by over 0.03 eV, and 2 more had a value in only one of the searches. Rearranged structures are only met by chance, and it met one over 0.1 eV below the usual search's lowest in 1 of those cases. In one its lowest site was 1.6 eV (20%) higher.", "In 15 random cases on flat metals, two more layers with a finer k-mesh and more vacuum changed barriers by a mean of 0.01 eV (2% of their mean size) and at most 0.03 eV, and adsorption energies by a mean of 0.04 eV (1% or less of their mean size) and at most 0.14 eV. In 1 case the larger cell gave no barrier. In one more the two cells' lowest sites were unlike structures, 2.8 eV apart.", "In 11 random cases on flat metals, a wider cell changed barriers by a mean of 0.01 eV (3% of their mean size) and at most 0.07 eV, and adsorption energies by a mean of 0.04 eV (1% of their mean size) and at most 0.11 eV. In one more the two cells' lowest sites were unlike structures, 1.1 eV apart."], "meanings": "An adsorption energy is from the clean slab and the free atom, and is negative where the atom binds. A barrier for hopping is the highest saddle on the lowest route that was found from the adatom's lowest site to a copy of it, less that site's energy. A structure counts as rearranged, and not as a site, if an atom of the slab has left its place, or if the adatom lies over 2 Å below where it would touch the slab from above (by covalent radii).", "energies_eV": {"barrier for hopping, in the easiest direction": {"RPBE": 0.111, "r²SCAN+rVV10": 0.118}, "adsorption energy": {"RPBE": -5.91, "r²SCAN+rVV10": -6.229}}, "rates_per_second": {"about": "At 25, 100, 250 and 400 °C, for crossing one copy of that saddle from the site that its barrier counts from, by transition-state theory with no tunnelling or recrossing. Every method takes RPBE's prefactors, which treat the adatom alone, on a held slab, as a quantum harmonic oscillator. The prefactors haven't been checked against measurements, and an error of 0.1 eV in a barrier changes a rate 49-fold at 25 °C and 5.6-fold at 400 °C.", "hopping, in the easiest direction": {"prefactor": "2.1e12, 2.1e12, 2.1e12, 2.1e12 (from vibrations of 2.6, 2.6 and 6.4 THz at the site, and 3.2 and 6.4 THz across the saddle)", "RPBE": "2.8e10, 6.7e10, 1.8e11, 3.1e11", "r²SCAN+rVV10": "2.1e10, 5.4e10, 1.5e11, 2.7e11"}}, "routes_in_RPBE": {"barrier for hopping, in the easiest direction": "Routes of this height span the whole plane. On the corrected potential one of them has 2 moves, of 1.5 and 1.4 Å, and advances by (-2.5, 0.0) Å."}, "sites_and_saddles_in_RPBE": {"lowest site": {"place": "an hcp hollow (above an atom of the second layer)", "nearest_neighbours_A": "3 Ni at 2.34", "height_over_the_clean_slab's_outermost_atom_A": 1.77, "most_displaced_atom_of_the_slab": "Ni, by 0.08 Å", "adatom's_Bader_charge_e": 1.15, "adatom's_Hirshfeld_moment_muB_along_the_top_layer's": -0.25, "change_in_the_work_function_eV": -1.28, "atoms_around_the_adatom_A": "Zr 0.00 0.00 0.00; Ni -1.32 0.76 -1.77; Ni 1.33 0.76 -1.77; Ni 0.00 -1.54 -1.77; Ni 0.00 2.88 -1.72; Ni -2.50 -1.45 -1.72; Ni 2.50 -1.45 -1.72; Ni 0.00 0.00 -3.81"}, "saddle of the hop": {"energy_over_the_lowest_site_eV": 0.111, "place": "0.3 Å from a bridge", "nearest_neighbours_A": "2 Ni at 2.29, 1 Ni at 2.53", "height_over_the_clean_slab's_outermost_atom_A": 1.79, "most_displaced_atom_of_the_slab": "Ni, by 0.11 Å", "adatom's_Bader_charge_e": 1.15, "adatom's_Hirshfeld_moment_muB_along_the_top_layer's": -0.29, "change_in_the_work_function_eV": -1.28, "adatom's_rough_share_of_the_motion_along_the_path": 0.89, "atoms_around_the_adatom_A": "Zr 0.00 0.00 0.00; Ni 1.36 -0.25 -1.83; Ni -1.36 -0.25 -1.83; Ni 0.00 1.90 -1.68; Ni 0.00 -2.38 -1.69; Ni 2.52 1.94 -1.75; Ni -2.53 1.94 -1.75; Ni 2.52 -2.43 -1.77; Ni -2.52 -2.43 -1.77; Ni 0.00 -0.98 -3.83; Ni 3.79 -0.26 -1.78; Ni -3.80 -0.26 -1.78; Ni 1.25 1.21 -3.82"}, "other site 1": {"energy_over_the_lowest_site_eV": 0.095, "place": "an fcc hollow (above no atom of the second layer)", "nearest_neighbours_A": "3 Ni at 2.34", "height_over_the_clean_slab's_outermost_atom_A": 1.81, "most_displaced_atom_of_the_slab": "Ni, by 0.06 Å", "adatom's_Bader_charge_e": 1.14, "adatom's_Hirshfeld_moment_muB_along_the_top_layer's": -0.27, "change_in_the_work_function_eV": -1.3, "atoms_around_the_adatom_A": "Zr 0.00 0.00 0.00; Ni -1.30 -0.75 -1.79; Ni 1.31 -0.75 -1.79; Ni 0.00 1.51 -1.79; Ni 0.00 -2.89 -1.76; Ni -2.51 1.45 -1.76; Ni 2.51 1.45 -1.76; Ni 0.00 -1.45 -3.85; Ni -1.25 0.73 -3.85; Ni 1.26 0.73 -3.85"}}, "clean_surface": {"work_function_eV": {"RPBE": 4.86, "r²SCAN+rVV10": 4.98}, "top_layer's_d_band_centre_from_the_Fermi_level_eV": {"RPBE": {"Ni": -1.41}}, "largest_Hirshfeld_moment_of_an_atom_muB": {"RPBE": 0.71, "r²SCAN+rVV10": 0.84}}, "free_atom": {"moment_muB": {"RPBE": 2.0, "r²SCAN+rVV10": 4.0}, "note": "Each is that method's lowest state, while the real atom has 2 unpaired electrons (by ASE's table)."}, "run_times": ["r²SCAN+rVV10 relaxation of a bulk metal in the DFT code (1 atoms): 9 s on 8 vCPUs (AMD EPYC).", "r²SCAN+rVV10 relaxation of a clean slab (64 atoms): 390 s on 16 vCPUs (AMD EPYC).", "RPBE relaxation of a bulk metal in the DFT code (1 atoms): 8 s on 8 vCPUs (AMD EPYC).", "RPBE relaxation of a clean slab, 2 runs (64 atoms): 31 to 157 s each on 16 vCPUs (AMD EPYC).", "search for sites and paths on the learned potential PET-OMat-S v1.0.0 (65 atoms): 172 s on 8 vCPUs (AMD EPYC).", "RPBE single points that steer the search in the DFT code, 3 runs (65 atoms): 160 to 427 s each on 16 vCPUs (AMD EPYC, Intel Xeon).", "search for sites and paths on the learned potential PET-OMat-S v1.0.0, corrected to the DFT points so far, 2 runs (65 atoms): 110 to 176 s each on 8 vCPUs (Intel Xeon).", "RPBE points that settle a minimum, and its search for lower states, in the DFT code, 2 runs (65 atoms): 245 to 507 s each on 16 vCPUs (AMD EPYC, Intel Xeon).", "RPBE points that settle a saddle, and its search for lower states, in the DFT code (65 atoms): 662 s on 16 vCPUs (Intel Xeon).", "RPBE single point of a clean slab, with the search for lower states, in the DFT code (64 atoms): 146 s on 16 vCPUs (AMD EPYC).", "RPBE states of a free atom in the DFT code (1 atoms): 22 s on 8 vCPUs (AMD EPYC).", "RPBE single points for the adatom's vibrations in the DFT code, 2 runs (65 atoms): 368 to 403 s each on 16 vCPUs (AMD EPYC).", "r²SCAN+rVV10 single point of a clean slab, with the search for lower states, in the DFT code (64 atoms): 299 s on 16 vCPUs (AMD EPYC).", "r²SCAN+rVV10 states of a free atom in the DFT code (1 atoms): 112 s on 8 vCPUs (AMD EPYC).", "r²SCAN+rVV10 points that settle a minimum, and its search for lower states, in the DFT code, 2 runs (65 atoms): 845 to 2,282 s each on 16 vCPUs (AMD EPYC, Intel Xeon).", "r²SCAN+rVV10 points that settle a saddle, and its search for lower states, in the DFT code (65 atoms): 1,605 s on 16 vCPUs (Intel Xeon)."]}